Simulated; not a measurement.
{"formula": "Hf4Co7Ge6", "space_group": "Im-3m", "property": "electric field gradients and quadrupole couplings", "method": {"name": "r²SCAN", "program": "dft", "known_error": "In our tests on 74 crystals, none a known magnet or with a U, 83 quadrupole couplings lay typically 10% from the measured ones, but small ones can be far off, and in four salts with nearly degenerate d orbitals Fe's Mössbauer splittings were mostly 1.6 to 3 times too large."}, "notes": ["The gradients are for atoms at rest. Vzz is the tensor's principal value of largest size. A coupling is the size of eQVzz/h, for the isotope's tabulated quadrupole moment Q (Stone, IAEA, INDC(NDS)-0833, 2021). A site's number counts its element's sites in the structure's order.", "Spin–orbit coupling is left out, which can move the gradients at and beside Hf. In our tests it moved some heavy elements' by next to nothing, and Bi's in Bi₂Se₃ by over half.", "The remaining notes are on the crystal's structure and ground state.", "r²SCAN can give a metal moments that are too large, or that the real one lacks, and can choose the wrong order."], "caution": "Some of these results are doubtful; see the notes after them.", "structure": {"cell": {"a": 7.8}, "sites": [["Hf", "8c", 0.25, 0.25, 0.25], ["Co", "2a", 0, 0, 0], ["Co", "12d", 0.25, 0, 0.5], ["Ge", "12e", 0.3164, 0, 0]], "relaxed_in": "r²SCAN", "starting_structure": "a calculated one from the Materials Project"}, "values": {"sites": {"Hf": {"Vzz_1e21_V_per_m2": 35.8, "asymmetry": 0.01, "isotope": "177Hf", "quadrupole_coupling_size_MHz": 2918, "highest_NQR_line_MHz": 625}, "Co1": {"Vzz_1e21_V_per_m2": -0.31, "asymmetry": 0.02, "Vzz_axis": "along ⟨100⟩ (towards a neighbouring Ge)", "isotope": "59Co", "quadrupole_coupling_size_MHz": 3.19, "highest_NQR_line_MHz": 0.683}, "Co2": {"Vzz_1e21_V_per_m2": 2.52, "asymmetry": 0.0, "Vzz_axis": "along ⟨100⟩", "isotope": "59Co", "quadrupole_coupling_size_MHz": 25.6, "highest_NQR_line_MHz": 5.48}, "Ge": {"Vzz_1e21_V_per_m2": 5.11, "asymmetry": 0.0, "isotope": "73Ge", "quadrupole_coupling_size_MHz": 24.2, "highest_NQR_line_MHz": 4.03}}}, "ground_state": {"method": "r²SCAN", "program": "dft", "energy_above_hull_meV_per_atom": 0, "magnetic_order": "ferrimagnetic"}, "notes_on_the_results": {"notes": ["By Löwdin's projections, Co1's d orbitals hold 7.99 electrons, and dxy + dx²−y² − (dxz + dyz)/2 − dz² is −0.02, with z along the axis of Vzz; Co2's d orbitals hold 7.89 electrons, and dxy + dx²−y² − (dxz + dyz)/2 − dz² is +0.07, with z along the axis of Vzz. These counts move charge from anions to cations, so they compare only between sites with like neighbours, and to about 0.03 electron. A positive imbalance makes Vzz more positive, but uneven p orbitals, which aren't counted, often outweigh it.", "The structure's symmetry would allow no gradient at Co1, but the magnetic order, or a distortion too slight to be shown, breaks that symmetry.", "At Hf and Ge, a coarser mesh of k-points may change the gradient by up to a quarter, or by 0.04 × 10²¹ V/m² where it is small.", "The gradients are those of the magnetic state, whose order, uneven filling of the orbitals or slight distortion can give a site a gradient or an asymmetry that the structure's symmetry forbids. Where it makes a site's atoms differ, the largest is given. Vzz runs from +2.19 to +2.52 at Co2 and from +4.32 to +5.11 at Ge. An NQR line leaves out the hyperfine field of that order, which would split it.", "The remaining notes are on the crystal's structure and ground state.", "In its magnetic order, a distortion strains the crystal by up to 0.2% and shifts atoms by up to 0.02 Å, which is averaged out in the structure that is given."]}, "run_times": {"this_property": ["r²SCAN single point with electric field gradients, 2 runs (34 atoms, spin-polarised): 4.2 min (108 k-points) and 6.5 min (240 k-points) on 16 vCPUs (AMD EPYC).", "r²SCAN single point (34 atoms, 240 k-points, spin-polarised): 8.4 min on 16 vCPUs (AMD EPYC).", "Together these used 5.1 vCPU-hours."]}}